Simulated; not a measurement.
{"formula": "AsSe2", "space_group": "C2/m", "property": "relaxed structure and formation energy", "method": {"name": "r²SCAN+rVV10", "program": "dft", "known_error": "On layered crystals in our tests, it missed measured formation enthalpies by 0.08 eV per atom and volumes by 1.9% on average. Its competing phases and elements may have used any of our builds. Put on one zero, their energies agreed within 0.13 meV per atom in nine of ten, but about one magnetic run in fifty ended in another state."}, "notes": ["The hull is built from a list of measured and predicted phases of these elements, in the same method. Most of those were relaxed by a learned potential and then loosely by DFT, which in a few left the potential's cell as it was.", "A label such as As1 counts that element's sites, in the structure's order.", "The formation energy is relative to grey As and trigonal Se."], "caution": "Some of these results are doubtful; see the notes after them.", "structure": {"cell": {"a": 15.691, "b": 3.849, "c": 12.05, "beta": 124.97}, "sites": [["As", "4i", 0.1293, 0, 0.4377], ["As", "4i", 0.1836, 0, 0.0597], ["Se", "4i", 0.1675, 0, 0.8498], ["Se", "4i", 0.2973, 0, 0.6496], ["Se", "4i", 0.4084, 0, 0.4375], ["Se", "4i", 0.467, 0, 0.0671]], "relaxed_in": "r²SCAN+rVV10", "before_relaxation": {"source": "a guess, made by putting other elements into another crystal's structure, and relaxing or resizing it with learned potentials", "space_group": "C2/m", "cell": {"a": 15.622, "b": 3.877, "c": 12.538, "beta": 123.74}, "sites": [["As", "4i", 0.1339, 0, 0.4503], ["As", "4i", 0.1789, 0, 0.0492], ["Se", "4i", 0.1699, 0, 0.8543], ["Se", "4i", 0.299, 0, 0.6454], ["Se", "4i", 0.4092, 0, 0.4352], ["Se", "4i", 0.4677, 0, 0.0658]]}}, "values": {"formation_energy_eV_per_atom": -0.077, "energy_above_hull_meV_per_atom": 37, "cohesive_energy_eV_per_atom": 2.9, "band_gap_eV": 0.72, "gap_is_direct": false, "least_direct_gap_eV": 0.79, "density_g_per_cm3": 5.19, "volume_Å3_per_atom": 24.85, "magnetic_order": "none", "dimensions_of_bonding": 2, "is_polar": false, "nearest_neighbours_Å": {"Se–Se": 2.36, "As–Se": 2.39}, "neighbours": {"As1": "5 Se (1 at 2.40, 2 at 2.71 and 2 at 2.74 Å)", "As2": "5 Se (1 at 2.39, 2 at 2.73 and 2 at 2.74 Å)", "Se1": "3 As (1 at 2.39 and 2 at 2.73 Å)", "Se2": "3 As (1 at 2.40 and 2 at 2.74 Å)", "Se3": "1 Se at 2.36 Å and 2 As at 2.71 Å", "Se4": "1 Se at 2.37 Å and 2 As at 2.74 Å"}, "lowest_mixture_of_other_formulas": [{"formula": "As2Se3", "space_group": "P2_1/c", "share_of_atoms": 0.833, "formation_energy_eV_per_atom": -0.137, "structure_is_from": "the Materials Project"}, {"formula": "Se", "share_of_atoms": 0.167}], "energy_above_that_mixture_meV_per_atom": 37}, "notes_on_the_results": {"notes": ["DFT reaches this structure both by itself and after a learned potential has taken the relaxation's first steps. No distortion of lower symmetry was looked for, except any that an order of spins or orbitals brings, so the crystal may be unstable against one.", "Through its 5 Se, each As shares edges with 4 As.", "The strongest bonds, judged by their lengths, form layers, and the shortest contact between those is Se–Se at 3.30 Å.", "Another structure of this formula, one from Alexandria in space group C2, lies 22 meV per atom below the crystal. That structure has a formation energy of −0.099 eV per atom and 26.5 Å³ per atom, and is listed with 12 atoms in its primitive cell. On its own mesh of k-points, that structure's gap is 1.4 eV in r²SCAN+rVV10.", "No moments survive from a start with parallel spins.", "The band gap is indirect, from a point near k = (1, 0.22, 0) to a point near k = (0.58, 0, −0.58). The least direct gap lies at a point near k = (0.92, 0.23, −0.48). Here k is in the reciprocal axes of the conventional cell.", "At its size, the gap in r²SCAN+rVV10 is typically 20 to 40% too narrow, by our tests, and can be under half the real one."]}, "run_times": {"relaxation_and_ground_state": ["The learned potential PET-MAD, first guess at the structure, which DFT may not use (12 atoms): 13 s on 4 vCPUs (Intel Xeon).", "r²SCAN+rVV10 single point, 2 runs (12 atoms, 36 k-points, spin-polarised): 15 to 19 s each on 4 vCPUs (AMD EPYC).", "r²SCAN+rVV10 relaxation, 4 runs (12 atoms): from 8 s (36 k-points, 7 steps) to 20 s (54 k-points, 12 steps) on 16 vCPUs (AMD EPYC), summing to 49 s.", "r²SCAN+rVV10 relaxation (12 atoms, 20 k-points, 7 steps): 15 s on 4 vCPUs (AMD EPYC).", "r²SCAN+rVV10 single point with band energies, 4 runs (12 atoms, 80 k-points): from 6 s (bands at 15 k-points) to 16 s (bands at 149 k-points) on 16 vCPUs (AMD EPYC), summing to 39 s.", "Together these used 28 vCPU-minutes."]}}